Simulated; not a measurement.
{"formula": "AcFePoO6", "space_group": "P-31c", "property": "magnetocrystalline anisotropy and orbital moments", "method": {"name": "r²SCAN with spin–orbit coupling, in the projected form, by second variation", "program": "dft", "known_error": "On insulators with first-row d³ or high-spin d⁵ ions in our tests, it missed the measured anisotropy by up to 0.35 meV per magnetic atom. On eight of those in the DFT code, second variation missed by up to 0.13 meV, which was half of that crystal's measured value, and gave the wrong sign for one with a tiny anisotropy. r²SCAN has no unique form for spins that can tilt. On 60 random magnets with small cells, in the DFT code but with older PAW data and coarser k-meshes, the spin–orbit part in its multicollinear form, which we trust less, differed from the projected form's by a median of 21%, and had the other sign for 6. In the projected form, second variation came within 10% of self-consistent runs for 56 of the 58 of those that had both."}, "notes": ["With so heavy an element, second variation can be a third off a self-consistent result.", "The anisotropy is for 0 K, and includes the dipolar energy. We haven't tested the orbital moments against measurements.", "The remaining notes are on the crystal's structure and ground state.", "Nearly all the compounds of Po from which the hull is built are copies of like elements' compounds, so a missing competing phase is likelier than usual.", "In our tests on oxides, the gap in r²SCAN with a U missed measured ones by 0.5 eV on average, and was about as often too wide as too narrow.", "r²SCAN+U can choose the wrong magnetic order, or give one to a crystal that really has none."], "values": {"anisotropy_constant_MJ_per_m3": 0.12, "anisotropy_energy_meV_per_magnetic_atom": 0.1, "easy_axis": "[0.20 0 1]", "hard_axis": "[120]", "direction_is_clear_of_the_known_error": false, "orbital_moments_μB": {"spins along [0.20 0 1]": {"Fe": 0.013}, "spins along [1 0 −0.05]": {"Fe": 0.013}}}, "structure": {"cell": {"a": 5.367, "c": 10.817}, "sites": [["Fe", "2c", "1/3", "2/3", 0.25], ["Ac", "2b", 0, 0, 0], ["Po", "2d", "2/3", "1/3", 0.25], ["O", "12i", -0.0013, 0.3743, 0.6444]], "relaxed_in": "r²SCAN+U (U = 2.5 eV on Fe)", "starting_structure": "a guess, made by putting other elements into another crystal's structure, with its cell estimated from like compounds, by learned potentials and a fit to DFT's volumes"}, "ground_state": {"method": "r²SCAN+U", "program": "dft", "energy_above_hull_meV_per_atom": 17, "magnetic_order": "antiferromagnetic"}, "notes_on_the_results": {"notes": ["In the calculated order, spins are opposed in 2/3 of the Fe–Fe pairs at 5.37 Å and in 1/3 at 6.23 Å. The real crystal's pattern can be another.", "Spin–orbit coupling is added to the collinear state by second variation. In r²SCAN the spin moments within atomic spheres are Fe ±3.94, O ±0.11 μB. This calculation leaves out the U, so its moments and gap differ from the ground state's. Without spin–orbit coupling, and on a rough k-mesh, the gap is about 1.1 eV.", "The easiest direction comes out as [0.20 0 1]. Spins along [1 0 −0.05] cost 0.103 meV per magnetic atom more, and along [120], the hardest, 0.170. The barrier between the first two is K = 0.122 MJ/m³. In our tests on insulators semilocal functionals have missed by as much as this K, so which direction is easiest is in some doubt. The order has less symmetry than the crystal, and this is for the domain whose spins are reversed by the shortest step along [110] and kept by that along a.", "In meV per magnetic atom, the energy along [1 0 −0.05] less that along [0.20 0 1] is made of +0.110 from spin–orbit coupling in second variation and −0.007 from the dipolar fields between the atoms (without a sample's shape). Half the change in each element's spin–orbit energy is Fe +0.068, Ac −0.009, Po +0.033, O +0.016. That splits what two elements cause together equally between them, and would add up to the first part if second order were exact.", "Orbital moments are means over a site's atoms, projected on orthogonalised (Löwdin) atomic orbitals, in second variation, and positive where parallel to the atom's spin.", "The dipolar part is summed over the spin density of the run without spin–orbit coupling. It leaves out each atom's field on itself, taking an atom to be all the points that lie nearest to it. With touching spheres as the atoms, it would be −0.005 meV per magnetic atom, in place of −0.007.", "In its projected form, r²SCAN sees the spin density only along the direction that is being tested, so a tilt of the spins away from that direction has no exchange field.", "The finest k-mesh has 160 points, with a smearing of 0.05 eV. The directions are compared by their free energies at that smearing. The PAW data and the cutoff, of 594 eV, are the defaults of the DFT code."]}, "run_times": {"this_property": ["r²SCAN single point (36 atoms, 20 k-points, spin-polarised): 16 s on 8 vCPUs (Intel Xeon).", "NumPy and SciPy, dipolar sum over the spin density: 17 s on 8 vCPUs (Intel Xeon).", "r²SCAN single point with force-theorem magnetic anisotropy, continued from the converged state, 2 runs (36 atoms, 20 k-points, spin-polarised): 85 s and 4.5 min (160-point k-mesh for the non-self-consistent bands) on 8 vCPUs (Intel Xeon).", "Together these used 51 vCPU-minutes."]}}